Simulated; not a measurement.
{"formula": "BaPdRhO6", "space_group": "P312", "property": "relaxed structure and formation energy", "method": {"name": "r²SCAN", "program": "dft", "known_error": "On oxides and halides in our tests, it missed measured formation enthalpies by 0.07 eV per atom and volumes by 1% on average. Its competing phases and elements may have used one too. Put on one zero, their energies agreed within 0.13 meV per atom in nine of ten, but about one magnetic run in fifty ended in another state."}, "notes": ["A learned potential took the relaxation's first steps, and DFT finished it. No distortion of lower symmetry was looked for, except any that an order of spins or orbitals brings, so the crystal may be unstable against one.", "The hull is built from a list of measured and predicted phases of these elements, in the same method. Most of those were relaxed by a learned potential and then loosely by DFT, which in a few left the potential's cell as it was.", "In our tests the cohesive energies of 22 transition metals missed by 0.4 eV per atom on average, and a compound carries its elements' errors in proportion.", "The formation energy is relative to bcc Ba, fcc Pd (ferromagnetic in r²SCAN, unlike the real metal; the moments lower that metal by about 10 meV per Pd atom), fcc Rh and O₂ molecules.", "Our list of phases has no other structure of this formula, so none was compared.", "Its gap is called direct or indirect in the zone of the magnetic cell, which is twice as large as the crystal's primitive cell and folds its bands.", "The calculation leaves out spin–orbit coupling, which is strong on Rh, and can change or remove the moments, and with them the order and any gap.", "r²SCAN can choose the wrong magnetic order, or give one to a crystal that really has none."], "caution": "Some of these results are doubtful; see the notes after them.", "structure": {"cell": {"a": 5.203, "c": 5.758}, "sites": [["Ba", "1a", 0, 0, 0], ["Pd", "1d", "1/3", "2/3", 0.5], ["Rh", "1f", "2/3", "1/3", 0.5], ["O", "6l", 0.3794, 0.0074, 0.6867]], "relaxed_in": "r²SCAN", "before_relaxation": {"source": "a calculated one from the Alexandria database", "space_group": "P312", "cell": {"a": 5.31, "c": 5.762}, "sites": [["Ba", "1a", 0, 0, 0], ["Pd", "1d", "1/3", "2/3", 0.5], ["Rh", "1f", "2/3", "1/3", 0.5], ["O", "6l", 0.3824, 0.0065, 0.69]]}}, "values": {"formation_energy_eV_per_atom": -1.151, "energy_above_hull_meV_per_atom": 95, "cohesive_energy_eV_per_atom": 4.33, "band_gap_eV": 0.28, "gap_is_direct": false, "least_direct_gap_eV": 0.4, "density_g_per_cm3": 5.44, "volume_Å3_per_atom": 15.0, "magnetic_order": "antiferromagnetic", "kind_of_order_is_decided_in_this_method": true, "net_moment_μB_per_formula_unit": 0.0, "dimensions_of_bonding": 3, "is_polar": false, "nearest_neighbours_Å": {"Rh–O": 1.93, "Pd–O": 1.98, "Ba–O": 2.66}, "neighbours": {"Ba": "6 O at 2.66 Å [BaO₆ octahedron, angles 79 to 102°]", "Pd": "6 O at 1.98 Å [PdO₆ octahedron, angles 79 to 96°]", "Rh": "6 O at 1.93 Å [RhO₆ octahedron, angles 81 to 96°]", "O": "1 Rh at 1.93 Å, 1 Pd at 1.98 Å (Rh–O–Pd 100°) and 1 Ba at 2.66 Å"}, "shortest_distances_of_other_pairs_Å": {"Pd–Rh": 3.0}, "lowest_mixture_of_other_formulas": [{"formula": "BaPdO3", "space_group": "P6_3cm", "share_of_atoms": 0.556, "formation_energy_eV_per_atom": -1.664, "structure_is_by_analogy": true}, {"formula": "RhO2", "space_group": "P4_2/mnm", "share_of_atoms": 0.333, "formation_energy_eV_per_atom": -0.956, "structure_is_from": "the Materials Project"}, {"formula": "O2", "space_group": "C2/m", "share_of_atoms": 0.111, "formation_energy_eV_per_atom": -0.028, "structure_is_from": "the Materials Project"}], "energy_above_that_mixture_meV_per_atom": 95}, "notes_on_the_results": {"notes": ["Through its 6 O, Ba shares corners with 6 Pd and 6 Rh. Through its 6 O, Pd shares edges with 3 Rh, and corners with 6 Ba. Through its 6 O, Rh shares edges with 3 Pd, and corners with 6 Ba.", "Without a U, the gap in r²SCAN of a compound with moments on an open d shell can be several times too narrow."]}, "run_times": {"relaxation_and_ground_state": ["The learned potential PET-MAD, first guess at the structure, which DFT may not use (9 atoms): 9 s on 4 vCPUs (AMD EPYC).", "r²SCAN single point, 7 runs (9 atoms): from 11 s (294 k-points, light settings) to 23 s (384 k-points, spin-polarised, light settings) on 4 vCPUs (AMD EPYC), summing to 2.0 min.", "r²SCAN single point, 10 runs (spin-polarised): from 11 s (18 atoms, 147 k-points, light settings) to 58 s (36 atoms, 96 k-points, light settings) on 16 vCPUs (AMD EPYC), summing to 3.7 min.", "r²SCAN relaxation (9 atoms, 7×7×7 k-mesh, spin-polarised, 5 steps): 14 s on 16 vCPUs (AMD EPYC).", "r²SCAN single point with band energies, 3 runs (18 atoms, 500 k-points, spin-polarised): from 32 s (bands at 22 k-points) to 40 s (bands at 24 k-points) on 16 vCPUs (AMD EPYC), summing to 1.9 min.", "Together these used 1.7 vCPU-hours."]}}